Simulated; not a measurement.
{"material": "amorphous SiO₂/largely crystalline HfO₂ with an oxide layer of 75% Pr and 25% Gd", "family": "dipole layers between amorphous silica and largely crystalline hafnia", "design": {"dopant": "Pr", "codopant": "Gd", "share": 25}, "added_cations_1e14_per_cm2": {"Gd": 1.81, "Pr": 5.44}, "method": "Learned potentials made this structure. NEP89 quenched the two films, and PET-MAD relaxed them, and then, with every mass set to 25 u, melted the middle of the stack at 5000 K, held it at 3200 K for 4.5 ps, cooled it to 1400 K in 9 ps and then to 100 K, and relaxed it. r²SCAN in VASP at 420 eV (PAW, Γ point, dipole correction) then relaxed it for up to 12 steps, towards 0.12 eV/Å. Atoms tagged 0 stayed where the potentials put them, and those tagged 2 moved as one body. A threshold shift is the vacuum step of a blank, which is the same stack with a layer of HfO₂, less this stack's. The learned potential is poor for open 4f shells, so it melted Y in place of Gd, and only the DFT relaxation tells the two apart. There Gd is trivalent, with its 4f electrons held in the core, so their levels are left out of the gap. The learned potential is poor for open 4f shells, so it melted La in place of Pr, and only the DFT relaxation tells the two apart. There Pr is trivalent, with its 4f electrons held in the core, so their levels are left out of the gap. Our DFT code has no PAW file of Eu, Gd or Yb with 4f in the core, so VASP calculated these cells. The undoped ones are our DFT code's.", "check_against_measurements": "This method missed its check: for six elements, differences between mean shifts were 0.32 V off, where 0.25 was allowed and predicting no change gives 0.44. That supports a large change's direction, and not its size. The other quantities are unchecked. Measured with Gd alone, in other stacks: about −0.35 V from a cap of unknown dose, though +0.11 V without the gate's silicon overlayer (Caraveo-Frescas et al., Applied Physics Letters, 2012). No measured shift was compared for Pr.", "limits": "There is no silicon channel, gate metal or fixed charge, and the layer was put at the interface by hand. The potentials have no explicit long-range electrostatics. PET-MAD's energies favour large dipoles more than r²SCAN's do, so it probably exaggerates differences between layers. The slab's free faces can set its gap. The melt's height is fixed by an assumed volume for each oxide, which the added thickness mostly repeats.", "note": "This is one small glass. Its step scatters from glass to glass by 0.6 to 1.2 V, depending on the layer, so only the mean of many is a prediction. A state's shares are of its weight inside VASP's PAW spheres, and another division would give other shares.", "caution": "Some of these results are doubtful; see the notes after them.", "zero_of_the_shifts": "The blank only adds HfO₂ to HfO₂, which should shift nothing, yet its vacuum step lies 0.26 ± 0.05 V from that of the stack with no layer, for an unknown cause. So the zero of these shifts is unsure by about that much, and those from the blank were mostly more negative than the measured ones.", "threshold_shift_of_all_cells_V": {"mean": -0.551, "standard_error": 0.065, "cells": 128, "mean_from_the_stack_with_no_layer": -0.287}, "r2SCAN": {"vacuum_step_hafnia_less_silica_eV": -0.301, "slab_gap_eV": 4.112, "highest_filled_state_shares": {"Si": 0.0, "O": 0.92, "Hf": 0.07, "Gd": 0.0, "Pr": 0.01}, "lowest_empty_state_shares": {"Si": 0.01, "O": 0.18, "Hf": 0.77, "Gd": 0.01, "Pr": 0.03}, "threshold_shift_V": -1.239, "largest_force_left_eV_per_angstrom": 0.992, "dopants": {"Gd": {"effective_coordination_number": 5.75, "oxygen_bond_angstrom": 2.288, "share_of_its_oxygens_on_Si": 0.64, "share_of_its_oxygens_on_Hf": 0.36}, "Pr": {"effective_coordination_number": 5.69, "oxygen_bond_angstrom": 2.444, "share_of_its_oxygens_on_Si": 0.42, "share_of_its_oxygens_on_Hf": 0.65}}, "Si_O_Si_bridges": 41, "oxygens_on_one_Si": 14, "O_O_bonds": 0}, "structure_from_the_learned_potentials": {"cell_angstrom": [10.5, 10.5, 30.0], "elements": "Si O Si O O O O Si Si Si O Si Si O O O O O Si O O O Si Si O O Si O O Si Si O Si O O O O O Si O O Si O O O O O Si Si O O O O Si Si O O O O O O Si Si O O O O Si O Si O O O Hf Hf O Hf Hf O Hf Hf O O O O O O O O O Hf Hf Hf O O O O O O O Hf Hf Hf Hf O O O O Hf O O O Hf O O Hf O O O O O Hf O O O O O Hf O O O O Hf O Hf Hf Hf Hf O O O O O Hf O O Gd Pr Pr O O Pr Pr O O Pr Gd O O O O Pr O O", "tags": "11111001000011011001110101010110000100111000010100101100000111001011101122211121121121111122211112121112121211111212221211212212111211111211122111111111111111111111", "positions_angstrom": [[7.464, 6.758, 10.021], [0.645, 7.869, 11.299], [0.26, 3.842, 10.401], [9.135, 10.041, 15.778], [7.101, 0.342, 9.746], [4.228, 0.771, 6.178], [3.615, 0.023, 8.532], [10.492, 6.715, 10.338], [8.544, 1.323, 6.294], [1.654, 8.799, 6.798], [7.317, 7.693, 6.275], [6.32, 3.353, 6.33], [7.934, 4.117, 11.097], [6.998, 3.042, 10.374], [10.498, 6.438, 8.719], [4.783, 9.763, 10.592], [9.02, 7.07, 18.658], [3.289, 8.769, 6.629], [4.272, 9.977, 7.147], [6.716, 8.102, 10.45], [0.318, 2.51, 11.347], [1.133, 8.31, 13.796], [1.027, 1.058, 6.009], [5.728, 2.997, 9.357], [3.034, 5.487, 8.195], [4.947, 1.78, 10.1], [7.544, 6.204, 6.918], [0.57, 5.331, 11.105], [8.376, 9.32, 8.158], [5.813, 0.52, 10.703], [5.806, 0.006, 16.517], [3.107, 3.1, 7.304], [0.102, 6.146, 7.139], [7.594, 2.522, 5.745], [7.888, 10.376, 5.878], [6.503, 8.974, 16.405], [9.104, 5.886, 6.611], [1.35, 9.315, 8.34], [9.848, 1.028, 15.659], [9.706, 0.317, 10.142], [9.199, 4.122, 10.051], [2.081, 4.222, 7.839], [1.308, 1.248, 7.615], [0.946, 4.78, 6.832], [2.177, 1.953, 5.231], [6.392, 0.531, 12.22], [8.712, 1.345, 7.938], [5.098, 8.204, 10.712], [7.343, 9.203, 6.878], [6.665, 4.953, 6.337], [8.943, 6.992, 10.536], [1.139, 9.95, 5.751], [4.95, 7.782, 12.255], [3.898, 5.63, 9.604], [8.544, 0.18, 9.062], [5.803, 9.532, 7.27], [6.145, 2.661, 7.808], [0.892, 7.412, 6.49], [7.179, 6.339, 8.496], [8.286, 3.878, 12.625], [1.283, 3.684, 9.171], [0.409, 0.889, 11.072], [2.012, 0.276, 8.726], [4.918, 3.121, 5.493], [3.366, 5.443, 11.113], [10.025, 1.533, 5.649], [1.777, 0.721, 10.231], [0.103, 8.829, 12.654], [5.012, 4.441, 9.403], [3.613, 2.255, 6.004], [4.474, 7.181, 9.6], [7.004, 5.521, 11.02], [2.033, 9.609, 22.92], [9.039, 7.938, 24.05], [0.3, 5.501, 22.442], [3.778, 2.237, 18.278], [9.038, 2.574, 21.81], [7.761, 2.73, 17.571], [9.048, 4.512, 22.948], [5.444, 7.101, 16.221], [5.404, 7.938, 20.263], [7.29, 6.693, 24.178], [6.287, 6.622, 14.365], [7.383, 0.992, 21.654], [5.537, 1.546, 23.625], [5.679, 3.657, 13.452], [7.346, 8.838, 20.657], [7.669, 6.758, 16.589], [0.466, 9.035, 20.237], [6.867, 3.209, 15.796], [3.78, 0.21, 23.457], [7.281, 0.21, 23.469], [5.536, 7.946, 24.044], [3.502, 8.953, 20.226], [3.792, 3.625, 21.247], [2.247, 6.705, 18.442], [1.886, 1.643, 20.018], [3.792, 9.132, 24.76], [8.763, 4.526, 17.457], [9.04, 1.542, 23.641], [0.223, 0.51, 19.542], [2.242, 2.004, 16.986], [3.92, 0.596, 19.46], [3.8, 5.505, 22.441], [3.837, 6.284, 20.531], [2.039, 1.546, 23.623], [7.313, 6.178, 20.481], [2.028, 7.039, 22.244], [8.761, 8.562, 17.071], [3.798, 1.051, 21.608], [8.899, 1.746, 19.682], [5.64, 1.647, 19.988], [2.041, 2.583, 21.819], [5.55, 4.518, 22.938], [0.052, 5.445, 14.962], [0.279, 0.208, 23.468], [5.53, 7.038, 22.238], [3.789, 6.691, 24.181], [3.568, 5.129, 14.126], [0.285, 9.128, 24.769], [6.102, 0.478, 14.97], [7.232, 0.243, 19.732], [7.279, 9.131, 24.769], [5.656, 6.952, 18.463], [2.049, 4.516, 22.939], [0.29, 6.687, 24.187], [7.296, 3.552, 21.448], [7.305, 5.502, 22.44], [0.291, 3.562, 21.393], [5.535, 9.741, 19.273], [4.877, 5.178, 16.63], [5.538, 9.611, 22.908], [4.696, 3.798, 15.182], [8.929, 9.724, 18.794], [7.378, 5.752, 18.506], [9.197, 7.943, 20.408], [5.552, 2.581, 21.824], [2.036, 7.941, 24.049], [3.407, 2.412, 15.458], [0.276, 6.346, 20.536], [0.087, 0.962, 21.607], [9.042, 7.035, 22.242], [9.033, 9.605, 22.923], [2.044, 7.558, 20.212], [6.491, 3.969, 18.617], [1.839, 3.856, 17.507], [7.152, 2.033, 13.714], [2.002, 9.166, 16.096], [0.403, 5.682, 17.483], [4.257, 10.464, 17.01], [9.039, 8.595, 12.979], [1.606, 6.036, 13.442], [8.332, 5.088, 14.927], [0.433, 10.417, 12.346], [0.083, 7.932, 16.699], [3.898, 4.591, 18.744], [5.07, 5.584, 12.608], [9.582, 1.86, 17.054], [3.79, 7.847, 15.596], [0.987, 0.893, 15.581], [9.141, 1.795, 14.435], [6.846, 8.974, 13.602], [6.808, 0.855, 17.581], [1.654, 0.192, 18.072]]}, "structure_after_r2SCAN": {"cell_angstrom": [10.5, 10.5, 30.0], "elements": "Si O Si O O O O Si Si Si O Si Si O O O O O Si O O O Si Si O O Si O O Si Si O Si O O O O O Si O O Si O O O O O Si Si O O O O Si Si O O O O O O Si Si O O O O Si O Si O O O Hf Hf O Hf Hf O Hf Hf O O O O O O O O O Hf Hf Hf O O O O O O O Hf Hf Hf Hf O O O O Hf O O O Hf O O Hf O O O O O Hf O O O O O Hf O O O O Hf O Hf Hf Hf Hf O O O O O Hf O O Gd Pr Pr O O Pr Pr O O Pr Gd O O O O Pr O O", "tags": "11111001000011011001110101010110000100111000010100101100000111001011101122211121121121111122211112121112121211111212221211212212111211111211122111111111111111111111", "positions_angstrom": [[7.492, 6.714, 10.032], [0.66, 7.928, 11.254], [0.316, 3.86, 10.422], [9.013, 10.025, 15.633], [7.063, 0.293, 9.66], [4.228, 0.771, 6.178], [3.615, 0.023, 8.532], [10.512, 6.748, 10.337], [8.544, 1.323, 6.294], [1.654, 8.799, 6.798], [7.317, 7.693, 6.275], [6.32, 3.353, 6.33], [8.004, 3.993, 11.023], [7.043, 2.964, 10.283], [10.498, 6.438, 8.719], [4.763, 9.671, 10.552], [8.858, 6.878, 18.331], [3.289, 8.769, 6.629], [4.272, 9.977, 7.147], [6.672, 7.983, 10.563], [0.372, 2.524, 11.36], [1.165, 8.327, 13.747], [1.027, 1.058, 6.009], [5.716, 2.944, 9.362], [3.034, 5.487, 8.195], [4.946, 1.724, 10.106], [7.544, 6.204, 6.918], [0.548, 5.358, 11.126], [8.376, 9.32, 8.158], [5.8, 0.424, 10.657], [5.82, -0.282, 16.223], [3.107, 3.1, 7.304], [0.102, 6.146, 7.139], [7.594, 2.522, 5.745], [7.888, 10.376, 5.878], [6.494, 8.678, 16.023], [9.104, 5.886, 6.611], [1.35, 9.315, 8.34], [9.987, 0.834, 15.708], [9.686, 0.376, 10.149], [9.265, 4.06, 9.993], [2.081, 4.222, 7.839], [1.308, 1.248, 7.615], [0.946, 4.78, 6.832], [2.177, 1.953, 5.231], [6.453, 0.372, 12.125], [8.712, 1.345, 7.938], [5.024, 8.103, 10.71], [7.343, 9.203, 6.878], [6.665, 4.953, 6.337], [8.96, 7.03, 10.514], [1.139, 9.95, 5.751], [4.78, 7.604, 12.203], [3.862, 5.601, 9.598], [8.544, 0.18, 9.062], [5.803, 9.532, 7.27], [6.145, 2.661, 7.808], [0.892, 7.412, 6.49], [7.179, 6.339, 8.496], [8.348, 3.678, 12.54], [1.334, 3.688, 9.19], [0.418, 0.906, 11.077], [2.012, 0.276, 8.726], [4.918, 3.121, 5.493], [3.261, 5.43, 11.07], [10.025, 1.533, 5.649], [1.777, 0.705, 10.233], [0.108, 8.833, 12.639], [4.988, 4.388, 9.497], [3.613, 2.255, 6.004], [4.478, 7.123, 9.532], [7.127, 5.412, 10.975], [1.865, 9.372, 22.47], [8.871, 7.7, 23.6], [0.132, 5.264, 21.992], [3.699, 1.968, 18.033], [8.857, 2.362, 21.411], [7.786, 2.486, 17.399], [8.88, 4.274, 22.498], [5.392, 6.772, 15.839], [5.356, 7.646, 19.857], [7.121, 6.455, 23.728], [6.325, 6.354, 14.048], [7.277, 0.75, 21.247], [5.369, 1.308, 23.174], [5.628, 3.204, 13.2], [7.242, 8.572, 20.293], [7.649, 6.466, 16.248], [0.398, 8.849, 19.87], [6.706, 2.961, 15.606], [3.612, -0.027, 23.007], [7.113, -0.028, 23.019], [5.368, 7.709, 23.594], [3.505, 8.707, 19.968], [3.644, 3.4, 20.808], [2.182, 6.892, 17.943], [1.47, 1.874, 19.416], [3.623, 8.895, 24.31], [8.796, 4.226, 17.176], [8.871, 1.304, 23.19], [0.134, 0.398, 19.097], [2.047, 1.88, 16.988], [3.868, 0.196, 19.019], [3.631, 5.267, 21.99], [3.678, 6.033, 20.085], [1.87, 1.308, 23.172], [7.055, 5.909, 20.06], [1.86, 6.801, 21.794], [8.656, 8.364, 16.759], [3.492, 0.816, 21.119], [8.602, 1.63, 19.268], [5.524, 1.314, 19.638], [1.854, 2.385, 21.34], [5.382, 4.281, 22.487], [0.184, 5.396, 14.824], [0.11, -0.03, 23.017], [5.362, 6.8, 21.788], [3.621, 6.453, 23.731], [3.639, 4.8, 13.92], [0.117, 8.89, 24.319], [6.05, 0.221, 14.692], [7.117, -0.022, 19.376], [7.11, 8.893, 24.319], [5.593, 6.703, 18.042], [1.88, 4.278, 22.489], [0.122, 6.449, 23.737], [7.109, 3.31, 21.061], [7.136, 5.265, 21.99], [0.083, 3.375, 21.022], [5.483, 9.435, 18.841], [4.891, 4.91, 16.327], [5.37, 9.373, 22.458], [4.682, 3.414, 14.976], [8.847, 9.499, 18.5], [7.299, 5.504, 18.115], [9.149, 7.804, 20.037], [5.374, 2.344, 21.391], [1.867, 7.704, 23.599], [3.224, 2.252, 15.442], [0.191, 6.146, 20.054], [-0.073, 0.753, 21.149], [8.874, 6.797, 21.792], [8.865, 9.368, 22.473], [1.956, 7.458, 19.826], [6.51, 3.666, 18.295], [1.836, 3.833, 17.394], [7.289, 1.815, 13.697], [2.101, 8.885, 16.051], [0.356, 5.614, 17.299], [4.286, 10.118, 16.706], [9.044, 8.577, 12.931], [1.852, 6.096, 13.417], [8.517, 4.771, 14.775], [0.366, 10.452, 12.36], [-0.039, 7.836, 16.419], [3.858, 4.356, 18.396], [5.134, 5.254, 12.43], [10.128, 1.448, 17.251], [3.696, 7.432, 15.166], [1.06, 0.56, 15.483], [9.227, 2.042, 14.926], [6.779, 8.745, 13.368], [6.827, 0.585, 17.25], [1.952, -0.187, 18.025]]}, "notes_on_the_results": {"known_limit": "Where our DFT code holds a lanthanide's 4f shell in the core, it uses pslibrary's PAW files with an added f projector. That projector was set by agreement with VASP, so a repeat in VASP isn't wholly independent. "}, "run_times": ["melt and quench of 2 cells with the learned potential PET-MAD, 64 runs (164 atoms): 1,934 to 5,823 s each on 4 vCPUs (AMD EPYC, Intel Xeon).", "r²SCAN relaxation in VASP, 128 runs (164 atoms): 898 to 4,539 s each on 16 vCPUs (AMD EPYC, Intel Xeon).", "HSE06 single point in VASP, 4 runs (164 atoms): 1,324 to 2,390 s each on 16 vCPUs (AMD EPYC, Intel Xeon)."]}